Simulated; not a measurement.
{"formula": "Lu2ReB6", "space_group": "Pbam", "property": "relaxed structure and formation energy", "method": {"name": "r²SCAN", "program": "dft", "known_error": "On alloys and other crystals with few anions or none in our tests, it missed measured formation enthalpies by 0.05 eV per atom and volumes by 1.5% on average. Its competing phases and elements may have used any of our builds. Put on one zero, their energies agreed within 0.13 meV per atom in nine of ten, but about one magnetic run in fifty ended in another state."}, "notes": ["A learned potential took the relaxation's first steps, and DFT finished it. No distortion of lower symmetry was looked for, except any that an order of spins or orbitals brings, so the crystal may be unstable against one.", "The values with spin–orbit coupling rest on a further run, with no atom moved. All the others leave it out.", "The hull is built from a list of measured and predicted phases of these elements, in the same method. Most of those were relaxed by a learned potential and then loosely by DFT, which in a few left the potential's cell as it was.", "In our tests the cohesive energies of 22 transition metals missed by 0.4 eV per atom on average, and a compound carries its elements' errors in proportion.", "The states at the Fermi level are averaged over about 0.1 eV.", "A label such as Lu1 counts that element's sites, in the structure's order.", "The formation energy is relative to hcp Lu (ferromagnetic in r²SCAN, unlike the real metal; the moments lower that metal by about 25 meV per Lu atom), hcp Re and α-rhombohedral B.", "Our list of phases has no other structure of this formula, so none was compared."], "values": {"formation_energy_eV_per_atom": -0.746, "energy_above_hull_meV_per_atom": 0, "cohesive_energy_eV_per_atom": 6.67, "band_gap_eV": 0.0, "states_at_fermi_level_per_eV_per_atom": 0.19, "unenhanced_sommerfeld_coefficient_mJ_per_K2_per_mol_of_atoms": 0.44, "density_g_per_cm3": 10.79, "volume_Å3_per_atom": 10.28, "magnetic_order": "none", "formation_energy_with_spin_orbit_eV_per_atom": -0.742, "band_gap_with_spin_orbit_eV": 0.0, "states_at_fermi_level_with_spin_orbit_per_eV_per_atom": 0.17, "dimensions_of_bonding": 3, "is_polar": false, "nearest_neighbours_Å": {"B–B": 1.73, "Re–B": 2.33, "Lu–B": 2.55}, "neighbours": {"Lu1": "12 B (4 at 2.55, 4 at 2.56 and 4 at 2.57 Å), 2 Re at 2.80 and 2.81 Å and 6 Lu at 3.12 to 3.60 Å", "Lu2": "14 B at 2.70 to 2.78 Å, 3 Re (1 at 3.04, 1 at 3.05 and 1 at 3.14 Å) and 5 Lu at 3.41 to 3.60 Å", "Re": "10 B at 2.33 to 2.38 Å and 5 Lu at 2.80 to 3.14 Å", "B1, B2, B4 and B5": "3 B at 1.73 to 1.81 Å, 2 Re at 2.33 to 2.38 Å and 4 Lu at 2.55 to 2.76 Å", "B3": "3 B (1 at 1.80, 1 at 1.83 and 1 at 1.90 Å) and 6 Lu (2 at 2.56, 2 at 2.57 and 2 at 2.78 Å)", "B6": "3 B (1 at 1.80, 1 at 1.81 and 1 at 1.83 Å), 2 Re at 2.35 Å and 4 Lu (2 at 2.56 and 2 at 2.70 Å)"}, "shortest_distances_of_other_pairs_Å": {"Re–Re": 3.6}, "lowest_mixture_of_other_formulas": [{"formula": "Lu3ReB7", "space_group": "Cmcm", "share_of_atoms": 0.489, "formation_energy_eV_per_atom": -0.744, "structure_is_by_analogy": true}, {"formula": "LuReB4", "space_group": "Pbam", "share_of_atoms": 0.4, "formation_energy_eV_per_atom": -0.642, "structure_is_by_analogy": true}, {"formula": "LuB4", "space_group": "P4/mbm", "share_of_atoms": 0.111, "formation_energy_eV_per_atom": -0.597, "structure_is_from": "the Materials Project"}], "energy_above_that_mixture_meV_per_atom": -59}, "structure": {"cell": {"a": 9.041, "b": 11.381, "c": 3.596}, "sites": [["Lu", "4g", 0.0568, 0.1296, 0], ["Lu", "4g", 0.1776, 0.4138, 0], ["Re", "4g", 0.1388, 0.6795, 0], ["B", "4h", 0.0194, 0.288, 0.5], ["B", "4h", 0.0529, 0.5664, 0.5], ["B", "4h", 0.0993, 0.9723, 0.5], ["B", "4h", 0.1304, 0.8157, 0.5], ["B", "4h", 0.2068, 0.2354, 0.5], ["B", "4h", 0.2493, 0.0803, 0.5]], "relaxed_in": "r²SCAN", "before_relaxation": {"source": "a calculated one from the Materials Project", "space_group": "Pbam", "cell": {"a": 9.041, "b": 11.38, "c": 3.609}, "sites": [["Lu", "4g", 0.0569, 0.1299, 0], ["Lu", "4g", 0.1768, 0.4139, 0], ["Re", "4g", 0.1389, 0.6795, 0], ["B", "4h", 0.0191, 0.288, 0.5], ["B", "4h", 0.0531, 0.5665, 0.5], ["B", "4h", 0.0991, 0.9725, 0.5], ["B", "4h", 0.1305, 0.8157, 0.5], ["B", "4h", 0.2069, 0.2356, 0.5], ["B", "4h", 0.2494, 0.0805, 0.5]]}}, "notes_on_the_results": {"notes": ["The relaxed crystal is itself among the listed phases, one from the Materials Project, and the Materials Project or the COD lists a sample in its space group.", "No lower state came from starting with parallel or opposed spins."]}, "run_times": {"relaxation_and_ground_state": ["The learned potential PET-MAD, first guess at the structure, which DFT may not use (36 atoms): 23 s on 4 vCPUs (AMD EPYC).", "r²SCAN single point, 12 runs: from 11 s (36 atoms, 108 k-points, light settings) to 39 s (72 atoms, 54 k-points, spin-polarised, light settings) on 16 vCPUs (AMD EPYC), summing to 5.1 min.", "r²SCAN relaxation (36 atoms, 120 k-points, 6 steps): 27 s on 16 vCPUs (AMD EPYC).", "r²SCAN single point with band energies (36 atoms, 144 k-points, bands at 132 k-points): 45 s on 16 vCPUs (AMD EPYC).", "r²SCAN single point with density of states (36 atoms, 48 k-points, 384-point k-mesh for the density of states): 31 s on 16 vCPUs (AMD EPYC).", "r²SCAN+SOC single point with density of states (36 atoms, 48 k-points, 384-point k-mesh for the density of states): 93 s on 16 vCPUs (AMD EPYC).", "Together these used 2.3 vCPU-hours."]}}